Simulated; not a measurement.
{"formula": "Cu3AsS4", "space_group": "I-42m", "property": "electron–phonon coupling and superconductivity", "method": {"name": "An attempt at harmonic phonons and their coupling to the electrons by linear response in r²SCAN, without spin–orbit coupling, and then at the isotropic Eliashberg equations, with an assumed μ* of 0.13, the conventional value (arXiv:cond-mat/9604124), which we take at the phonons' root mean square energy", "program": "dft"}, "notes": ["The DFT code relaxed the crystal again in r²SCAN, where its volume is the same. Linear response gave its harmonic phonons and their coupling to the electrons, on a mesh that stands for a supercell 15 Å wide. The electrons' smearing of 0.4 eV, with which the phonons were calculated, can hide a weak charge-density wave. For the sums over the Fermi surface, the phonons and their coupling were interpolated onto a much denser mesh.", "The remaining notes are on the crystal's structure and ground state.", "r²SCAN puts Cu's and Ag's filled d levels too high, so such a compound's gap is typically 0.6 to 1.1 eV too narrow, and can close."], "caution": "Some of these results are doubtful; see the notes after them.", "structure": {"cell": {"a": 5.259, "c": 10.481}, "sites": [["Cu", "2a", 0, 0, 0], ["Cu", "4d", 0, 0.5, 0.25], ["As", "2b", 0, 0, 0.5], ["S", "8i", 0.2531, 0.2531, 0.1258]], "relaxed_in": "r²SCAN", "starting_structure": "a calculated one from the Materials Cloud three-dimensional crystals database, as copied in the data set Massive Atomic Diversity"}, "values": {"electron_phonon_coupling_lambda": null, "superconducting_temperature_K": null}, "ground_state": {"method": "r²SCAN", "program": "dft", "energy_above_hull_meV_per_atom": 22, "magnetic_order": "none"}, "notes_on_the_results": {"notes": ["No value is given. It is a semimetal or a poor metal, with a plasma energy of 0.2 eV in r²SCAN, whose few carriers depend too much on the functional and the mesh.", "λ isn't converged: on half as many points along each axis of the mesh for the Fermi surface, it differs by 350%. The run's numbers follow all the same. They may be far off.", "Coupling: λ = 0.03, with 0.01 states per eV per atom at r²SCAN's Fermi level. The density of states is averaged over much less than 0.1 eV, and a mean over that range differs from it. The phonons that couple have a logarithmic mean of 18.9 meV and a root mean square of 25.6 meV, so λ⟨ω²⟩ = 18 meV². That product goes inversely as the mass of the atoms that move, so it weighs light atoms most, and compares the strength of scattering only between crystals of like masses. The highest phonon is 43.2 meV.", "Phonons under 21.0 meV give half of λ. By wavevector, under 1% of the zone gives half. The three lowest of the 24 branches give 7%. By the atoms that move, Cu gives 0.01, As gives 0.00 and S gives 0.01.", "Transition: the isotropic Eliashberg equations give none down to 0.1 K with an assumed repulsion of μ* = 0.13, or even 0.10.", "The coupling makes the electrons 1 + λ = 1.03 times as heavy, and with that their heat capacity over the temperature is γ = 0.24 mJ/(mol K²) per formula unit. The bands alone give a plasma energy of E = 0.2 eV and a Fermi speed of v = 0.12 × 10⁶ m/s, in the mean over directions. With no isotropic transition, no gap, penetration depth or coherence length is given.", "With an eighth of the points on the mesh for the Fermi surface, λ comes out 350% higher. That is usually mostly the coarser mesh's own error, and no error bar. The density of states on the mesh for the Fermi surface is 262% above the converged one, so λ is probably about as much too high. The figure that is given for the states at the Fermi level is the converged one, and not the mesh's. The phonons' own mesh wasn't refined. At q = (0.5, 0, 0.5) in the reciprocal axes of the cell that is given, where a distortion would double the primitive cell, the phonons are merely interpolated, so an instability there could be missed."], "on_the_method": {"known_error": "In our tests on 39 superconductors it gave 0.3 to 5.5 times the measured transition temperature, and typically 1.3 times, on 20 its λ was typically 1.5 times the value inferred from experiment, and a few metals that hardly superconduct, or don't, got transitions of up to 12 K. Those runs had passed the checks that this one failed."}}, "run_times": {"this_property": ["r²SCAN single point, 3 runs (8 atoms): from 6 s (75 k-points) to 16 s (600 k-points) on 4 vCPUs (AMD EPYC), summing to 34 s.", "r²SCAN relaxation (8 atoms, 147 k-points, 2 steps): 11 s on 4 vCPUs (AMD EPYC).", "r²SCAN DFPT electron–phonon coupling with its ground state, Boltzmann resistivity and Eliashberg equations (8 atoms, 128 k-points, 16-point q-mesh, 3,456-point fine k- and q-mesh): 98 min on 60 vCPUs (Intel Xeon).", "Together these used 98 vCPU-hours."]}}